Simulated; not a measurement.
{"material": "amorphous SiO₂/largely crystalline HfO₂ with an oxide layer of 75% Sc and 25% Al", "family": "dipole layers between amorphous silica and largely crystalline hafnia", "design": {"dopant": "Sc", "codopant": "Al", "share": 25}, "added_cations_1e14_per_cm2": {"Al": 1.81, "Sc": 5.44}, "method": "Learned potentials made this structure. NEP89 quenched the two films, and PET-MAD relaxed them, and then, with every mass set to 25 u, melted the middle of the stack at 5000 K, held it at 3200 K for 4.5 ps, cooled it to 1400 K in 9 ps and then to 100 K, and relaxed it. r²SCAN at 500 eV (PAW, Γ point, dipole correction) then relaxed it for up to 12 steps, towards 0.12 eV/Å. Atoms tagged 0 stayed where the potentials put them, and those tagged 2 moved as one body. The undoped stacks' and crystalline oxides' values were calculated beforehand in the DFT code, with the same PAW files. A threshold shift is the vacuum step of a blank, which is the same stack with a layer of HfO₂, less this stack's.", "check_against_measurements": "This method missed its check: for six elements, differences between mean shifts were 0.32 V off, where 0.25 was allowed and predicting no change gives 0.44. That supports a large change's direction, and not its size. The other quantities are unchecked. Measured with Al alone, in other stacks: +40 mV for each 10¹⁴/cm² (Suarez-Segovia et al., IEEE Electron Device Letters), and +0.12 V for 0.56 nm of its oxide (Zheng et al., IEEE Transactions on Electron Devices, 2022). Measured with Sc alone, in other stacks: −0.05 V for a whole film of its oxide, with fixed charge taken out (Adachi et al., ECS Transactions 11(4), 157, 2007).", "limits": "There is no silicon channel, gate metal or fixed charge, and the layer was put at the interface by hand. The potentials have no explicit long-range electrostatics. PET-MAD's energies favour large dipoles more than r²SCAN's do, so it probably exaggerates differences between layers. The slab's free faces can set its gap. The melt's height is fixed by an assumed volume for each oxide, which the added thickness mostly repeats.", "note": "This is one small glass. Its step scatters from glass to glass by 0.6 to 1.2 V, depending on the layer, so only the mean of many is a prediction. A state's shares are as the DFT code divides it among the atoms, and another division would give other shares.", "zero_of_the_shifts": "The blank only adds HfO₂ to HfO₂, which should shift nothing, yet its vacuum step lies 0.26 ± 0.05 V from that of the stack with no layer, for an unknown cause. So the zero of these shifts is unsure by about that much, and those from the blank were mostly more negative than the measured ones. This layer's mean shift is negative from the blank and positive from the stack with no layer, so the calculation doesn't show which way it moves a threshold.", "threshold_shift_of_all_cells_V": {"mean": -0.063, "standard_error": 0.067, "cells": 127, "mean_from_the_stack_with_no_layer": 0.198}, "r2SCAN": {"vacuum_step_hafnia_less_silica_eV": -1.111, "slab_gap_eV": 4.121, "highest_filled_state_shares": {"O": 0.93, "Si": 0.0, "Hf": 0.01, "Al": 0.02, "Sc": 0.03}, "lowest_empty_state_shares": {"O": 0.25, "Si": 0.02, "Hf": 0.05, "Al": 0.0, "Sc": 0.68}, "threshold_shift_V": -0.534, "largest_force_left_eV_per_angstrom": 0.092, "dopants": {"Al": {"effective_coordination_number": 3.95, "oxygen_bond_angstrom": 1.771, "share_of_its_oxygens_on_Si": 0.12, "share_of_its_oxygens_on_Hf": 0.75}, "Sc": {"effective_coordination_number": 4.52, "oxygen_bond_angstrom": 2.055, "share_of_its_oxygens_on_Si": 0.26, "share_of_its_oxygens_on_Hf": 0.65}}, "Si_O_Si_bridges": 44, "oxygens_on_one_Si": 8, "O_O_bonds": 0}, "structure_from_the_learned_potentials": {"cell_angstrom": [10.5, 10.5, 28.0], "elements": "O Si Si O O Si Si O O Si O O Si O O O O O Si O O O O O O O O O Si O O Si O O O Si Si O O O Si O O O Si O O Si O O Si Si Si O Si O O O O Si O O Si Si Si O Si Si O O O O O O Hf O Hf Hf O O O O Hf Hf O Hf O O O O O O Hf Hf O O Hf Hf O O Hf O O Hf Hf O O O O Hf Hf O O Hf O O Hf O O O O O Hf O O Hf O Hf O Hf O O O O Hf O O O Hf O O O O Hf O Al Sc O O Al O O O Sc Sc Sc O O Sc O O O Sc O", "tags": "01110100000101101000111101010101000000001111011110100011100101011101100111221122212122111222121122112212222111121121112212121211122222121122112111111111111111111111", "positions_angstrom": [[0.079, 10.281, 7.354], [10.412, 1.024, 11.081], [7.969, 5.502, 10.343], [1.128, 3.733, 9.547], [1.404, 2.57, 7.151], [7.125, 3.015, 8.809], [5.028, 10.358, 6.719], [2.867, 2.865, 5.04], [10.083, 4.404, 7.374], [9.795, 4.608, 5.763], [2.537, 8.238, 8.123], [7.29, 1.718, 9.732], [1.362, 2.436, 5.529], [2.643, 8.63, 11.736], [6.166, 10.08, 10.86], [9.0, 10.304, 5.195], [8.806, 6.711, 9.7], [5.268, 10.115, 8.298], [1.043, 3.939, 7.95], [8.203, 4.44, 5.411], [8.529, 9.27, 8.944], [4.97, 6.992, 15.33], [2.957, 0.413, 13.034], [0.209, 8.508, 9.85], [4.459, 1.349, 6.415], [3.833, 0.206, 10.494], [0.972, 0.906, 5.139], [4.458, 8.108, 10.051], [0.024, 10.211, 5.717], [0.248, 5.129, 11.681], [4.045, 9.175, 6.186], [5.227, 4.73, 10.2], [6.815, 3.069, 7.195], [0.403, 8.743, 5.196], [2.076, 5.134, 7.556], [9.358, 0.05, 8.407], [3.682, 5.298, 7.777], [0.218, 3.483, 5.002], [10.279, 6.094, 5.313], [7.656, 1.917, 5.076], [3.198, 7.384, 10.878], [9.992, 6.571, 13.707], [8.261, 5.303, 11.923], [2.464, 3.849, 11.933], [0.621, 7.326, 5.936], [4.002, 5.326, 9.357], [9.352, 0.642, 12.262], [4.966, 9.645, 9.852], [8.537, 8.616, 11.542], [2.228, 7.192, 5.725], [2.687, 10.247, 11.636], [4.264, 2.882, 5.886], [7.805, 0.562, 5.94], [8.265, 0.832, 7.486], [3.713, 4.703, 12.528], [5.621, 3.367, 9.424], [8.13, 4.187, 9.37], [6.435, 10.212, 5.936], [4.238, 3.925, 7.144], [9.614, 5.271, 12.867], [4.31, 6.599, 7.024], [1.98, 6.776, 9.956], [3.308, 7.849, 6.734], [1.056, 3.862, 11.161], [1.173, 7.697, 8.839], [9.877, 1.022, 9.576], [7.058, 3.302, 5.624], [9.099, 8.262, 10.098], [3.686, 6.226, 11.909], [5.545, 3.432, 5.007], [0.199, 7.421, 7.52], [0.227, 2.534, 11.653], [9.966, 7.293, 19.229], [9.89, 8.954, 17.158], [4.237, 3.756, 21.472], [0.355, 3.759, 22.947], [5.868, 8.975, 18.918], [3.196, 7.236, 17.074], [5.652, 5.511, 20.989], [3.123, 5.506, 21.184], [2.797, 0.255, 22.995], [8.238, 7.602, 15.572], [6.9, 2.005, 22.573], [0.425, 5.393, 18.829], [8.374, 5.506, 21.184], [6.901, 9.004, 22.573], [4.022, 2.154, 17.562], [2.987, 10.343, 15.721], [4.059, 4.553, 14.056], [8.046, 7.254, 22.996], [5.606, 3.759, 22.944], [5.65, 2.009, 20.987], [9.775, 1.975, 13.856], [1.652, 9.003, 22.574], [6.664, 1.528, 12.763], [7.291, 9.026, 17.367], [1.651, 5.505, 22.575], [4.238, 7.256, 21.474], [2.345, 8.732, 18.132], [6.565, 1.266, 16.927], [1.651, 2.005, 22.572], [0.356, 0.259, 22.946], [6.79, 3.559, 15.45], [9.489, 3.756, 21.472], [9.488, 7.257, 21.473], [0.355, 7.26, 22.949], [0.401, 2.01, 20.989], [1.589, 3.558, 18.295], [1.496, 0.575, 18.432], [6.314, 8.404, 15.617], [5.756, 5.538, 18.846], [3.124, 9.005, 21.184], [2.144, 6.1, 18.34], [8.456, 7.207, 17.633], [8.047, 0.254, 22.995], [9.745, 3.802, 19.443], [10.451, 7.903, 15.11], [4.407, 3.858, 19.42], [2.796, 7.253, 22.997], [3.123, 2.007, 21.183], [9.548, 5.485, 17.308], [8.373, 9.006, 21.184], [8.306, 0.363, 17.533], [2.797, 3.755, 22.998], [0.593, 9.474, 14.268], [9.487, 0.257, 21.471], [6.892, 5.786, 17.099], [5.687, 1.912, 18.768], [9.644, 0.239, 19.269], [4.236, 0.256, 21.472], [5.605, 0.26, 22.945], [0.402, 5.51, 20.99], [8.374, 2.007, 21.183], [5.605, 7.259, 22.948], [0.572, 9.201, 18.802], [0.402, 9.009, 20.988], [4.512, 0.146, 19.316], [4.952, 4.018, 11.644], [6.902, 5.505, 22.574], [5.652, 9.009, 20.99], [7.104, 7.213, 19.163], [0.959, 1.664, 14.598], [8.047, 3.755, 22.997], [0.25, 2.101, 18.833], [4.814, 8.851, 17.15], [1.908, 0.18, 14.449], [6.614, 1.589, 14.872], [8.5, 1.097, 15.113], [6.513, 9.75, 14.226], [3.326, 3.737, 18.014], [6.824, 3.646, 18.604], [7.044, 0.317, 19.131], [6.374, 5.837, 10.26], [7.492, 10.043, 12.438], [5.362, 5.045, 15.478], [8.038, 3.931, 17.048], [1.652, 7.225, 15.851], [9.513, 3.94, 13.797], [5.81, 1.706, 11.047], [4.554, 7.208, 19.235], [9.296, 2.164, 17.436], [1.277, 0.221, 11.034], [3.273, 0.099, 17.538], [4.245, 5.107, 17.2]]}, "structure_after_r2SCAN": {"cell_angstrom": [10.5, 10.5, 28.0], "elements": "O Si Si O O Si Si O O Si O O Si O O O O O Si O O O O O O O O O Si O O Si O O O Si Si O O O Si O O O Si O O Si O O Si Si Si O Si O O O O Si O O Si Si Si O Si Si O O O O O O Hf O Hf Hf O O O O Hf Hf O Hf O O O O O O Hf Hf O O Hf Hf O O Hf O O Hf Hf O O O O Hf Hf O O Hf O O Hf O O O O O Hf O O Hf O Hf O Hf O O O O Hf O O O Hf O O O O Hf O Al Sc O O Al O O O Sc Sc Sc O O Sc O O O Sc O", "tags": "01110100000101101000111101010101000000001111011110100011100101011101100111221122212122111222121122112212222111121121112212121211122222121122112111111111111111111111", "positions_angstrom": [[0.079, 10.281, 7.354], [10.392, 1.076, 11.031], [7.942, 5.539, 10.332], [1.134, 3.713, 9.531], [1.404, 2.57, 7.151], [7.12, 3.039, 8.806], [5.028, 10.358, 6.719], [2.867, 2.865, 5.04], [10.083, 4.404, 7.374], [9.795, 4.608, 5.763], [2.537, 8.238, 8.123], [7.255, 1.721, 9.693], [1.362, 2.436, 5.529], [2.639, 8.732, 11.73], [6.122, 10.101, 10.834], [9.0, 10.304, 5.195], [8.793, 6.737, 9.69], [5.268, 10.115, 8.298], [1.043, 3.939, 7.95], [8.203, 4.44, 5.411], [8.511, 9.286, 8.946], [4.969, 7.1, 15.077], [2.963, 0.637, 12.858], [0.196, 8.551, 9.827], [4.459, 1.349, 6.415], [3.794, 0.233, 10.373], [0.972, 0.906, 5.139], [4.43, 8.119, 10.05], [0.024, 10.211, 5.717], [0.14, 5.152, 11.551], [4.045, 9.175, 6.186], [5.208, 4.771, 10.18], [6.815, 3.069, 7.195], [0.403, 8.743, 5.196], [2.076, 5.134, 7.556], [9.358, 0.05, 8.407], [3.682, 5.298, 7.777], [0.218, 3.483, 5.002], [10.279, 6.094, 5.313], [7.656, 1.917, 5.076], [3.161, 7.45, 10.9], [10.045, 6.663, 13.555], [8.187, 5.378, 11.926], [2.404, 3.935, 11.917], [0.621, 7.326, 5.936], [3.964, 5.345, 9.358], [9.334, 0.701, 12.199], [4.941, 9.647, 9.829], [8.529, 8.645, 11.533], [2.228, 7.192, 5.725], [2.664, 10.341, 11.536], [4.264, 2.882, 5.886], [7.805, 0.562, 5.94], [8.265, 0.832, 7.486], [3.665, 4.763, 12.503], [5.616, 3.415, 9.406], [8.118, 4.208, 9.384], [6.435, 10.212, 5.936], [4.238, 3.925, 7.144], [9.586, 5.346, 12.803], [4.31, 6.599, 7.024], [1.948, 6.822, 9.986], [3.308, 7.849, 6.734], [1.019, 3.906, 11.126], [1.165, 7.719, 8.837], [9.842, 1.085, 9.534], [7.058, 3.302, 5.624], [9.093, 8.283, 10.097], [3.646, 6.301, 11.934], [5.545, 3.432, 5.007], [0.199, 7.421, 7.52], [0.217, 2.569, 11.636], [9.978, 7.416, 18.947], [9.965, 9.007, 16.847], [4.25, 3.881, 21.18], [0.368, 3.884, 22.655], [5.907, 9.118, 18.648], [3.241, 7.375, 16.822], [5.666, 5.636, 20.698], [3.136, 5.631, 20.892], [2.81, 0.38, 22.703], [8.235, 7.751, 15.285], [6.914, 2.13, 22.281], [0.44, 5.516, 18.547], [8.387, 5.631, 20.893], [6.915, 9.13, 22.281], [4.012, 2.299, 17.292], [3.054, 10.425, 15.481], [4.014, 4.564, 14.019], [8.059, 7.379, 22.705], [5.619, 3.884, 22.653], [5.663, 2.134, 20.695], [9.784, 2.06, 13.778], [1.665, 9.128, 22.282], [6.661, 1.636, 12.605], [7.342, 9.164, 17.11], [1.665, 5.63, 22.283], [4.252, 7.381, 21.182], [2.375, 8.86, 17.897], [6.515, 1.384, 16.69], [1.665, 2.13, 22.281], [0.369, 0.384, 22.654], [6.829, 3.658, 15.219], [9.502, 3.881, 21.181], [9.501, 7.382, 21.181], [0.368, 7.385, 22.657], [0.414, 2.135, 20.697], [1.593, 3.675, 18.031], [1.485, 0.694, 18.133], [6.31, 8.511, 15.383], [5.776, 5.668, 18.571], [3.137, 9.13, 20.893], [2.158, 6.189, 18.02], [8.483, 7.332, 17.343], [8.06, 0.38, 22.703], [9.74, 3.929, 19.142], [10.508, 8.082, 14.883], [4.419, 3.983, 19.135], [2.81, 7.378, 22.705], [3.136, 2.133, 20.892], [9.588, 5.622, 17.012], [8.386, 9.132, 20.893], [8.291, 0.514, 17.241], [2.811, 3.88, 22.706], [0.627, 9.655, 14.014], [9.5, 0.382, 21.18], [6.921, 5.918, 16.812], [5.682, 2.065, 18.499], [9.644, 0.356, 18.957], [4.25, 0.382, 21.18], [5.618, 0.385, 22.654], [0.416, 5.635, 20.698], [8.387, 2.132, 20.891], [5.618, 7.384, 22.656], [0.585, 9.322, 18.518], [0.415, 9.134, 20.697], [4.525, 0.274, 19.033], [4.893, 4.077, 11.613], [6.915, 5.63, 22.282], [5.665, 9.134, 20.698], [7.125, 7.343, 18.874], [0.969, 1.799, 14.531], [8.061, 3.88, 22.705], [0.251, 2.229, 18.545], [4.856, 8.966, 16.898], [1.937, 0.343, 14.281], [6.57, 1.703, 14.681], [8.462, 1.113, 14.947], [6.44, 9.904, 14.055], [3.324, 3.884, 17.735], [6.841, 3.784, 18.32], [7.054, 0.47, 18.869], [6.35, 5.879, 10.218], [7.497, 10.14, 12.351], [5.43, 5.17, 15.281], [8.101, 4.071, 16.786], [1.716, 7.406, 15.576], [9.517, 4.031, 13.756], [5.73, 1.725, 10.948], [4.564, 7.334, 18.95], [9.308, 2.31, 17.135], [1.251, 0.274, 10.92], [3.278, 0.244, 17.304], [4.29, 5.244, 16.963]]}, "run_times": ["melt and quench of 2 cells with the learned potential PET-MAD, 64 runs (164 atoms): 2,057 to 5,938 s each on 4 vCPUs (AMD EPYC, Intel Xeon).", "r²SCAN relaxation, 128 runs (164 atoms): 103 to 852 s each on 16 vCPUs (AMD EPYC, Intel Xeon).", "HSE06 single point, 4 runs (164 atoms): 403 to 654 s each on 16 vCPUs (AMD EPYC)."]}